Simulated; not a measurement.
{"material": "amorphous SiO₂/largely crystalline HfO₂ with an oxide layer of 75% Sc and 25% In", "family": "dipole layers between amorphous silica and largely crystalline hafnia", "design": {"dopant": "Sc", "codopant": "In", "share": 25}, "added_cations_1e14_per_cm2": {"In": 1.81, "Sc": 5.44}, "method": "Learned potentials made this structure. NEP89 quenched the two films, and PET-MAD relaxed them, and then, with every mass set to 25 u, melted the middle of the stack at 5000 K, held it at 3200 K for 4.5 ps, cooled it to 1400 K in 9 ps and then to 100 K, and relaxed it. r²SCAN at 500 eV (PAW, Γ point, dipole correction) then relaxed it for up to 12 steps, towards 0.12 eV/Å. Atoms tagged 0 stayed where the potentials put them, and those tagged 2 moved as one body. The undoped stacks' and crystalline oxides' values were calculated beforehand in the DFT code, with the same PAW files. A threshold shift is the vacuum step of a blank, which is the same stack with a layer of HfO₂, less this stack's.", "check_against_measurements": "This method missed its check: for six elements, differences between mean shifts were 0.32 V off, where 0.25 was allowed and predicting no change gives 0.44. That supports a large change's direction, and not its size. The other quantities are unchecked. No measured shift was compared for In. Measured with Sc alone, in other stacks: −0.05 V for a whole film of its oxide, with fixed charge taken out (Adachi et al., ECS Transactions 11(4), 157, 2007).", "limits": "There is no silicon channel, gate metal or fixed charge, and the layer was put at the interface by hand. The potentials have no explicit long-range electrostatics. PET-MAD's energies favour large dipoles more than r²SCAN's do, so it probably exaggerates differences between layers. The slab's free faces can set its gap. The melt's height is fixed by an assumed volume for each oxide, which the added thickness mostly repeats.", "note": "This is one small glass. Its step scatters from glass to glass by 0.6 to 1.2 V, depending on the layer, so only the mean of many is a prediction. A state's shares are as the DFT code divides it among the atoms, and another division would give other shares.", "zero_of_the_shifts": "The blank only adds HfO₂ to HfO₂, which should shift nothing, yet its vacuum step lies 0.26 ± 0.05 V from that of the stack with no layer, for an unknown cause. So the zero of these shifts is unsure by about that much, and those from the blank were mostly more negative than the measured ones. This layer's mean shift is negative from the blank and positive from the stack with no layer, so the calculation doesn't show which way it moves a threshold.", "threshold_shift_of_all_cells_V": {"mean": -0.006, "standard_error": 0.071, "cells": 124, "mean_from_the_stack_with_no_layer": 0.261}, "r2SCAN": {"vacuum_step_hafnia_less_silica_eV": -1.039, "slab_gap_eV": 3.342, "highest_filled_state_shares": {"Si": 0.0, "O": 0.95, "Hf": 0.04, "Sc": 0.0, "In": 0.0}, "lowest_empty_state_shares": {"Si": 0.03, "O": 0.5, "Hf": 0.07, "Sc": 0.04, "In": 0.36}, "threshold_shift_V": -1.103, "largest_force_left_eV_per_angstrom": 0.116, "dopants": {"In": {"effective_coordination_number": 3.78, "oxygen_bond_angstrom": 2.094, "share_of_its_oxygens_on_Si": 0.38, "share_of_its_oxygens_on_Hf": 0.38}, "Sc": {"effective_coordination_number": 4.38, "oxygen_bond_angstrom": 2.058, "share_of_its_oxygens_on_Si": 0.22, "share_of_its_oxygens_on_Hf": 0.7}}, "Si_O_Si_bridges": 43, "oxygens_on_one_Si": 10, "O_O_bonds": 0}, "structure_from_the_learned_potentials": {"cell_angstrom": [10.5, 10.5, 29.0], "elements": "Si Si O O O Si O Si Si O O Si O O Si O O O O O O Si O O Si Si Si Si O O O Si O O O O Si O Si O O O O O Si O O O Si O O Si O Si O O Si O O O Si O Si O O O O O Si O Si O Hf O Hf O O O O O O O O O Hf Hf Hf Hf O O O O O O O Hf Hf Hf O O O O O Hf Hf O O O O Hf O Hf O O O Hf O Hf Hf O Hf O O Hf O O O O Hf Hf Hf O Hf O O O O O Hf O Hf O O O Sc O O Sc O O O Sc O O O O Sc O In O O In Sc Sc", "tags": "11010011101110000100101101000010011000100000001101111100010111110011101111111111112121212122211211222122222122221212212212121221212111212111122211111111111111111111", "positions_angstrom": [[7.929, 5.104, 12.937], [5.822, 7.6, 9.543], [6.332, 1.3, 5.222], [5.558, 3.959, 10.04], [5.314, 8.679, 8.43], [4.929, 1.329, 6.076], [3.776, 2.445, 11.087], [7.12, 3.648, 10.278], [2.234, 8.724, 15.305], [9.841, 3.925, 6.949], [7.235, 2.102, 10.758], [8.295, 1.208, 11.645], [0.808, 3.397, 11.63], [1.359, 10.039, 5.469], [8.41, 9.022, 7.416], [3.289, 8.158, 5.649], [5.456, 6.79, 6.445], [7.494, 4.709, 11.453], [3.045, 9.826, 7.662], [9.927, 9.384, 6.987], [4.497, 6.827, 10.085], [8.284, 3.799, 7.411], [1.7, 1.122, 10.389], [4.053, 7.696, 17.876], [10.483, 0.13, 6.114], [9.864, 7.101, 12.253], [7.74, 1.018, 5.996], [6.879, 6.454, 7.14], [4.402, 2.863, 6.156], [0.426, 1.409, 6.984], [9.704, 1.57, 10.928], [3.821, 6.833, 6.428], [3.861, 0.31, 5.386], [4.607, 4.596, 12.437], [5.174, 1.856, 14.211], [8.003, 7.577, 6.811], [0.567, 2.962, 7.375], [3.082, 6.84, 7.906], [0.568, 2.276, 10.47], [7.867, 2.301, 6.983], [8.279, 9.181, 9.008], [9.19, 0.723, 5.243], [6.716, 6.516, 8.759], [3.444, 5.372, 5.802], [4.472, 10.071, 8.435], [1.948, 3.514, 6.801], [8.488, 8.984, 14.817], [4.148, 0.064, 9.926], [2.856, 9.693, 6.031], [9.15, 4.101, 13.274], [8.043, 1.484, 13.194], [3.576, 5.817, 9.123], [6.711, 8.153, 10.742], [9.976, 8.455, 14.631], [8.104, 3.951, 9.003], [0.556, 2.949, 8.993], [3.469, 4.04, 6.751], [10.433, 8.36, 13.056], [7.447, 10.14, 6.778], [6.874, 5.166, 14.16], [4.241, 3.96, 11.01], [3.187, 0.198, 12.325], [0.244, 4.22, 12.905], [5.986, 6.952, 16.135], [3.98, 4.497, 8.256], [5.157, 0.792, 7.609], [3.02, 4.967, 10.417], [8.175, 10.091, 11.461], [3.211, 0.946, 10.936], [7.414, 4.981, 6.715], [8.202, 8.783, 10.547], [0.37, 5.814, 12.381], [7.862, 7.373, 19.186], [0.756, 2.482, 17.735], [6.052, 2.844, 17.78], [8.406, 6.726, 17.388], [9.09, 5.76, 19.761], [9.399, 7.699, 10.813], [4.007, 5.694, 14.525], [8.422, 6.666, 12.932], [5.884, 9.699, 15.094], [2.966, 9.686, 16.416], [2.396, 9.591, 23.769], [5.624, 2.465, 19.816], [2.394, 2.907, 22.244], [2.376, 3.702, 18.153], [5.894, 8.156, 22.249], [0.504, 1.481, 19.593], [4.144, 6.753, 21.763], [8.003, 2.282, 18.319], [9.396, 9.588, 23.774], [7.644, 9.275, 21.957], [2.394, 1.531, 23.716], [2.103, 0.154, 19.499], [4.403, 10.056, 18.765], [4.146, 0.242, 23.341], [4.199, 6.746, 19.684], [0.566, 6.107, 16.67], [2.395, 6.782, 23.719], [0.645, 9.275, 21.954], [0.647, 6.754, 21.763], [9.448, 8.193, 20.099], [0.644, 4.025, 21.951], [5.894, 2.908, 22.244], [7.646, 0.241, 23.342], [2.392, 4.34, 23.77], [7.643, 6.755, 21.763], [3.818, 5.161, 18.635], [4.143, 1.504, 21.76], [7.645, 5.491, 23.343], [0.647, 1.503, 21.758], [9.395, 2.907, 22.243], [9.479, 4.541, 16.602], [5.896, 4.336, 23.773], [9.905, 0.108, 18.811], [4.144, 5.491, 23.345], [7.646, 1.503, 21.759], [8.341, 0.449, 17.698], [0.645, 5.491, 23.342], [9.395, 6.778, 23.717], [0.355, 6.743, 19.741], [4.145, 4.025, 21.956], [2.444, 7.764, 20.057], [9.395, 8.157, 22.248], [2.367, 2.729, 20.045], [4.148, 9.278, 21.952], [9.395, 1.527, 23.712], [2.198, 4.826, 16.498], [2.396, 8.158, 22.247], [3.986, 1.325, 19.639], [0.646, 0.242, 23.34], [5.965, 7.543, 19.986], [3.996, 6.06, 16.454], [9.705, 2.883, 20.17], [5.894, 9.585, 23.778], [3.89, 2.358, 17.868], [9.395, 4.338, 23.771], [5.152, 4.381, 16.432], [7.353, 5.293, 16.371], [0.852, 7.716, 18.002], [2.511, 9.112, 18.331], [5.896, 1.525, 23.711], [7.645, 4.025, 21.954], [5.892, 6.776, 23.719], [5.559, 9.44, 17.2], [3.114, 8.597, 13.969], [9.038, 1.089, 15.935], [7.08, 1.323, 14.919], [5.505, 7.777, 13.041], [7.337, 9.156, 18.113], [6.304, 0.871, 17.039], [6.782, 7.946, 14.477], [7.114, 3.16, 15.786], [10.085, 6.92, 15.179], [0.796, 5.104, 18.647], [2.218, 7.205, 15.904], [3.994, 6.728, 12.89], [0.882, 3.659, 14.285], [4.42, 10.358, 13.813], [7.036, 4.638, 18.226], [0.713, 9.316, 15.266], [10.187, 2.768, 15.737], [5.192, 3.876, 14.376], [9.069, 4.052, 18.715]]}, "structure_after_r2SCAN": {"cell_angstrom": [10.5, 10.5, 29.0], "elements": "Si Si O O O Si O Si Si O O Si O O Si O O O O O O Si O O Si Si Si Si O O O Si O O O O Si O Si O O O O O Si O O O Si O O Si O Si O O Si O O O Si O Si O O O O O Si O Si O Hf O Hf O O O O O O O O O Hf Hf Hf Hf O O O O O O O Hf Hf Hf O O O O O Hf Hf O O O O Hf O Hf O O O Hf O Hf Hf O Hf O O Hf O O O O Hf Hf Hf O Hf O O O O O Hf O Hf O O O Sc O O Sc O O O Sc O O O O Sc O In O O In Sc Sc", "tags": "11010011101110000100101101000010011000100000001101111100010111110011101111111111112121212122211211222122222122221212212212121221212111212111122211111111111111111111", "positions_angstrom": [[8.084, 5.121, 12.956], [5.838, 7.61, 9.542], [6.332, 1.3, 5.222], [5.62, 4.028, 10.094], [5.314, 8.679, 8.43], [4.929, 1.329, 6.076], [3.881, 2.467, 11.116], [7.179, 3.697, 10.326], [2.518, 8.738, 15.407], [9.841, 3.925, 6.949], [7.312, 2.172, 10.863], [8.39, 1.225, 11.678], [0.902, 3.382, 11.618], [1.359, 10.039, 5.469], [8.41, 9.022, 7.416], [3.289, 8.158, 5.649], [5.456, 6.79, 6.445], [7.604, 4.784, 11.466], [3.045, 9.826, 7.662], [9.927, 9.384, 6.987], [4.514, 6.842, 10.08], [8.284, 3.799, 7.411], [1.803, 1.14, 10.431], [4.399, 7.714, 17.982], [10.483, 0.13, 6.114], [10.0, 7.123, 12.25], [7.74, 1.018, 5.996], [6.879, 6.454, 7.14], [4.402, 2.863, 6.156], [0.426, 1.409, 6.984], [9.782, 1.532, 10.911], [3.821, 6.833, 6.428], [3.861, 0.31, 5.386], [4.664, 4.627, 12.496], [5.423, 1.882, 14.328], [8.003, 7.577, 6.811], [0.567, 2.962, 7.375], [3.082, 6.84, 7.906], [0.639, 2.264, 10.467], [7.867, 2.301, 6.983], [8.279, 9.181, 9.008], [9.19, 0.723, 5.243], [6.716, 6.516, 8.759], [3.444, 5.372, 5.802], [4.472, 10.071, 8.435], [1.948, 3.514, 6.801], [8.783, 8.941, 14.9], [4.187, 0.06, 9.936], [2.856, 9.693, 6.031], [9.301, 4.106, 13.248], [8.238, 1.474, 13.245], [3.594, 5.819, 9.134], [6.742, 8.146, 10.736], [10.266, 8.417, 14.662], [8.104, 3.951, 9.003], [0.556, 2.949, 8.993], [3.469, 4.04, 6.751], [10.643, 8.342, 13.061], [7.447, 10.14, 6.778], [7.069, 5.13, 14.207], [4.3, 3.997, 11.062], [3.385, 0.256, 12.401], [0.388, 4.237, 12.889], [6.313, 6.943, 16.217], [3.98, 4.497, 8.256], [5.157, 0.792, 7.609], [3.071, 4.963, 10.437], [8.169, 10.118, 11.457], [3.314, 0.966, 10.985], [7.414, 4.981, 6.715], [8.222, 8.8, 10.557], [0.491, 5.819, 12.317], [8.21, 7.389, 19.251], [1.069, 2.492, 17.832], [6.361, 2.86, 17.856], [8.779, 6.735, 17.45], [9.418, 5.767, 19.826], [9.446, 7.749, 10.85], [4.284, 5.737, 14.639], [8.6, 6.677, 13.006], [6.128, 9.727, 15.163], [3.21, 9.714, 16.528], [2.738, 9.571, 23.88], [5.951, 2.473, 19.901], [2.736, 2.887, 22.354], [2.695, 3.714, 18.251], [6.236, 8.136, 22.36], [0.843, 1.483, 19.7], [4.486, 6.732, 21.874], [8.31, 2.298, 18.414], [9.738, 9.567, 23.885], [7.986, 9.254, 22.067], [2.736, 1.511, 23.827], [2.437, 0.163, 19.6], [4.731, 10.068, 18.864], [4.488, 0.222, 23.452], [4.543, 6.757, 19.788], [0.867, 6.13, 16.769], [2.737, 6.761, 23.83], [0.986, 9.254, 22.064], [0.989, 6.733, 21.873], [9.788, 8.184, 20.194], [0.986, 4.004, 22.062], [6.236, 2.888, 22.354], [7.988, 0.22, 23.453], [2.734, 4.319, 23.881], [7.985, 6.734, 21.874], [4.134, 5.175, 18.748], [4.485, 1.483, 21.87], [7.987, 5.471, 23.453], [0.989, 1.482, 21.869], [9.737, 2.887, 22.354], [9.807, 4.539, 16.68], [6.238, 4.316, 23.884], [10.218, 0.141, 18.91], [4.486, 5.471, 23.455], [7.988, 1.483, 21.87], [8.664, 0.472, 17.794], [0.987, 5.47, 23.452], [9.737, 6.758, 23.827], [0.694, 6.742, 19.851], [4.487, 4.005, 22.066], [2.786, 7.769, 20.168], [9.737, 8.137, 22.358], [2.697, 2.739, 20.149], [4.49, 9.257, 22.063], [9.737, 1.507, 23.823], [2.498, 4.833, 16.597], [2.738, 8.137, 22.357], [4.315, 1.337, 19.745], [0.988, 0.222, 23.45], [6.318, 7.525, 20.08], [4.321, 6.076, 16.562], [10.041, 2.879, 20.273], [6.236, 9.565, 23.888], [4.209, 2.36, 17.973], [9.737, 4.317, 23.882], [5.418, 4.364, 16.5], [7.698, 5.297, 16.436], [1.177, 7.726, 18.114], [2.836, 9.116, 18.443], [6.238, 1.505, 23.822], [7.987, 4.005, 22.064], [6.234, 6.756, 23.829], [5.881, 9.464, 17.299], [3.411, 8.63, 14.073], [9.335, 1.097, 16.015], [7.352, 1.356, 15.023], [5.768, 7.771, 13.115], [7.667, 9.171, 18.193], [6.623, 0.885, 17.117], [7.031, 7.993, 14.554], [7.434, 3.182, 15.89], [10.436, 6.89, 15.21], [1.12, 5.102, 18.751], [2.536, 7.231, 16.026], [4.222, 6.778, 13.012], [1.067, 3.702, 14.26], [4.641, 10.435, 13.899], [7.354, 4.664, 18.273], [0.996, 9.295, 15.281], [10.503, 2.776, 15.818], [5.379, 3.91, 14.443], [9.409, 4.046, 18.815]]}, "run_times": ["melt and quench of 2 cells with the learned potential PET-MAD, 64 runs (164 atoms): 2,433 to 5,319 s each on 4 vCPUs (AMD EPYC, Intel Xeon).", "r²SCAN relaxation, 126 runs (164 atoms): 102 to 1,076 s each on 16 vCPUs (AMD EPYC, Intel Xeon).", "HSE06 single point, 4 runs (164 atoms): 652 to 1,494 s each on 16 vCPUs (AMD EPYC, Intel Xeon)."]}